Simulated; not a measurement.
{"formula": "Ba5LaPd4", "space_group": "C2/m", "property": "electric field gradients and quadrupole couplings", "method": {"name": "r²SCAN", "program": "our DFT code", "known_error": "In our tests on 74 crystals, 83 quadrupole couplings of various elements lay typically 10% from the measured ones, and within 25% four times in five, though small ones can be far off."}, "notes": ["The gradients are for atoms at rest. Vzz is the tensor's principal value of largest size. A coupling is the size of eQVzz/h, for the isotope's tabulated quadrupole moment Q (Stone, IAEA, INDC(NDS)-0833, 2021). A site's number counts its element's sites in the structure's order."], "caution": "Some of these results are doubtful; see the notes after them.", "values": {"sites": {"Ba1": {"Vzz_1e21_V_per_m2": 9.78, "asymmetry": 0.1, "isotope": "137Ba", "quadrupole_coupling_size_MHz": 55.8, "highest_NQR_line_MHz": 28.0}, "Ba2": {"Vzz_1e21_V_per_m2": -5.38, "asymmetry": 0.47, "isotope": "137Ba", "quadrupole_coupling_size_MHz": 30.7, "highest_NQR_line_MHz": 15.9}, "Ba3": {"Vzz_1e21_V_per_m2": 2.14, "asymmetry": 0.4, "isotope": "137Ba", "quadrupole_coupling_size_MHz": 12.2, "highest_NQR_line_MHz": 6.26}, "La": {"Vzz_1e21_V_per_m2": 2.56, "asymmetry": 0.65, "Vzz_axis": "at 63° to its shortest bond (to Pd)", "isotope": "139La", "quadrupole_coupling_size_MHz": 12.8, "highest_NQR_line_MHz": 2.61}, "Pd1": {"Vzz_1e21_V_per_m2": -1.26, "asymmetry": 0.87, "isotope": "105Pd", "quadrupole_coupling_size_MHz": 20.1, "highest_NQR_line_MHz": 5.42}, "Pd2": {"Vzz_1e21_V_per_m2": -0.52, "asymmetry": 0.1, "isotope": "105Pd", "quadrupole_coupling_size_MHz": 8.32, "highest_NQR_line_MHz": 2.49}}}, "structure": {"cell": {"a": 19.682, "b": 4.536, "c": 8.937, "beta": 103.79}, "sites": [["Ba", "2a", 0, 0, 0], ["Ba", "4i", 0.3334, 0, 0.6543], ["Ba", "4i", 0.3399, 0, 0.1811], ["La", "2c", 0, 0, 0.5], ["Pd", "4i", 0.1592, 0, 0.583], ["Pd", "4i", 0.498, 0, 0.7281]], "relaxed_in": "r²SCAN", "starting_structure": "a calculated one from the Alexandria database"}, "ground_state": {"method": "r²SCAN", "program": "our DFT code", "energy_above_hull_meV_per_atom": 45, "magnetic_order": "none"}, "notes_on_the_results": {"notes": ["The gradient at Pd1 and Pd2 is what is left of large parts that cancel. In our repeats of gradients over 0.3 × 10²¹ V/m² that passed our other checks, our DFT code's and VASP's sizes differed by over a quarter at 3 of 36 sites of Pd and 12 of 55 of Pt.", "At Ba1, Ba2, Ba3, Pd1 and Pd2, a coarser mesh of k-points may change the gradient by up to a quarter, or by 0.04 × 10²¹ V/m² where it is small.", "Where the asymmetry is near 1, Vzz's sign and axis say little."]}, "run_times": {"this_property": ["Our DFT code, r²SCAN single point with electric field gradients, 2 runs (10 atoms): 23 s (525 k-points) and 49 s (972 k-points) on 16 vCPUs (AMD EPYC)."]}}